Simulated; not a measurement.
{"formula": "Cu2MnAl", "space_group": "Fm-3m", "property": "relaxed structure and ground state", "method": {"name": "optB88-vdW", "program": "VASP 6.6.1", "in_general": "The crystal is relaxed with density functional theory in VASP, a plane-wave PAW code, using optB88-vdW, a nonlocal van der Waals functional, with spin. DFT starts from a learned potential's guess (PET-MAD or PET-OMat) where that lies near the starting structure, and from the starting structure too where the guess goes far. A few collinear magnetic orders are tried wherever a moment survives, and the relaxation keeps the starting symmetry unless such an order lowers it. All this is at 0 K, for perfectly ordered crystals, without zero-point energy, spin–orbit coupling or a Hubbard U. VASP gives the energies, forces and stresses, and our own optimiser moves the atoms and the cell, with the stress corrected for the finite cutoff.", "caveats": ["This functional's exchange is a GGA's, which makes a magnetic insulator's gap far too narrow, or closes it. In our test rev-vdW-DF2 gave NiCl₂ 1.0 eV, where HSE06 gave 4.2."]}, "notes": ["This functional's exchange is a GGA's, which makes a magnetic insulator's gap far too narrow, or closes it. In our test rev-vdW-DF2 gave NiCl₂ 1.0 eV, where HSE06 gave 4.2."], "values": {"volume_Å3_per_atom": 12.99, "density_g_per_cm3": 6.68, "formation_energy_eV_per_atom": -0.118, "band_gap_eV": 0.0, "magnetic_order": "ferromagnetic", "net_spin_moment_μB_per_formula_unit": 3.48, "largest_atomic_spin_moment_μB": 3.34}, "structure": {"cell": {"a": 5.923}, "sites": [["Cu", "8c", 0.25, 0.25, 0.25], ["Mn", "4a", 0, 0, 0], ["Al", "4b", 0.5, 0.5, 0.5]], "relaxed_in": "optB88-vdW", "starting_structure": "a measured one from the Crystallography Open Database", "before_relaxation": {"space_group": "Fm-3m", "cell": {"a": 5.95}, "sites": [["Cu", "8c", 0.25, 0.25, 0.25], ["Mn", "4a", 0, 0, 0], ["Al", "4b", 0.5, 0.5, 0.5]]}}, "measured": ["Measured at an unlisted temperature: a = 5.950 Å (Wyckoff, The Structure of Crystals, second edition, 1931; COD 5910083). Cells that old were often given in kX units, and so may be 0.2% too short. The relaxed volume is 1.4% smaller."], "notes_on_the_results": {"notes": ["Relaxed Cu₂MnAl: space group Fm-3m, 4 atoms in the primitive cell, 12.99 Å³ per atom, 6.68 g/cm³", "Neighbours: Cu has 4 Mn at 2.56 Å, 4 Al at 2.56 Å and 6 Cu at 2.96 Å. Mn has 8 Cu at 2.56 Å and 6 Al at 2.96 Å. Al has 8 Cu at 2.56 Å and 6 Mn at 2.96 Å.", "Formation energy: −0.118 eV per atom, from fcc Cu (space group Fm-3m), antiferromagnetic γ-Mn (space group I4/mmm, not its usual form) and fcc Al (space group Fm-3m).", "Magnetism: ferromagnetic, with a net moment of 3.48 μB per formula unit (μ₀M = 0.780 T). The moments within atomic spheres, whose radii are about 0.4 of each atom's shortest bond and so grow with it, are Cu 0.04, Mn 3.34, Al −0.06 μB.", "This is the lowest state found from five collinear starts. On the structure relaxed from parallel spins, rougher runs with fewer k-points give the states these energies in meV per Mn, by the share of Mn–Mn pairs that are opposed: parallel, 0; 1/3 at 4.19 Å and 1/3 at 5.92 Å, +59; 2/3 at 4.19 Å and none at 5.92 Å, +136; half at 4.19 Å and all at 5.92 Å, +195. With each relaxed and with the full k-points, the best other state of short period lies 105 meV per Mn higher. An order that turns over less often, as with two layers up and two down, or unevenly, as with one spin in four, lies closer to parallel spins, at +55 meV per Mn with the full k-points, but isn't counted as the best other state. The list leaves out further states, from +219 up.", "Band gap (optB88-vdW): none, so it is a metal. The density of states at the Fermi level, averaged over about 0.1 eV, is 0.33 per eV per atom. Its spin polarisation is 1%, in favour of the majority spin."]}, "run_times": {"this_calculation": ["VASP, optB88-vdW single point, 6 runs (spin-polarised): from 18 s (4 atoms, 5×5×5 k-mesh, light settings) to 3.3 min (8 atoms, 567 k-points) on 16 vCPUs, summing to 6.7 min.", "VASP, optB88-vdW single point, 3 runs (16 atoms, spin-polarised): from 80 s (128 k-points, light settings) to 2.9 min (256 k-points) on 32 vCPUs (AMD EPYC), summing to 6.4 min.", "The learned potential PET-OMat, finite-difference Hessian to precondition DFT's relaxation, 6 runs: from 10 s to 12 s (both of those: 4 atoms) on 4 vCPUs (Intel Xeon), summing to 63 s.", "VASP, optB88-vdW relaxation, 4 runs (spin-polarised): from 93 s (4 atoms, 7×7×7 k-mesh, 3 steps) to 6.9 min (8 atoms, 245 k-points, 7 steps) on 16 vCPUs, summing to 17 min.", "VASP, optB88-vdW relaxation, 2 runs (16 atoms, spin-polarised, 5 steps): 8.0 min (100 k-points) and 10 min (256 k-points) on 32 vCPUs (AMD EPYC).", "VASP, optB88-vdW single point with band energies (4 atoms, 13×13×13 k-mesh, bands at 83 k-points, spin-polarised): 89 s on 16 vCPUs (AMD EPYC).", "Together these used 20 vCPU-hours."]}}